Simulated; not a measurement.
{"formula": "Ag3BrF3", "space_group": "C2/m", "property": "relaxed structure and formation energy", "method": {"name": "r²SCAN", "program": "dft", "known_error": "On oxides and halides in our tests, it missed measured formation enthalpies by 0.07 eV per atom and volumes by 1% on average. Its competing phases and elements may have used any of our builds. Put on one zero, their energies agreed within 0.13 meV per atom in nine of ten, but about one magnetic run in fifty ended in another state."}, "notes": ["The hull is built from a list of measured and predicted phases of these elements, in the same method. Most of those were relaxed by a learned potential and then loosely by DFT, which in a few left the potential's cell as it was.", "In our tests the cohesive energies of 22 transition metals missed by 0.4 eV per atom on average, and a compound carries its elements' errors in proportion.", "The states at the Fermi level are averaged over about 0.1 eV.", "A label such as Ag1 counts that element's sites, in the structure's order.", "The formation energy is relative to fcc Ag, solid Br₂ and F₂ molecules.", "Our list of phases has no other structure of this formula, so none was compared.", "Without a U, r²SCAN can turn an insulating oxide or halide with moments into a metal.", "r²SCAN can give a metal moments that are too large, or that the real one lacks, and can choose the wrong order."], "caution": "Some of these results are doubtful; see the notes after them.", "structure": {"cell": {"a": 12.72, "b": 3.777, "c": 11.629, "beta": 114.07}, "sites": [["Ag", "4i", 0.0058, 0, 0.2696], ["Ag", "4i", 0.2332, 0, 0.1248], ["Ag", "4i", 0.3004, 0, 0.4016], ["Br", "4i", 0.3826, 0, 0.8088], ["F", "4i", 0.1587, 0, 0.4704], ["F", "4i", 0.1747, 0, 0.9016], ["F", "4i", 0.4304, 0, 0.3258]], "relaxed_in": "r²SCAN", "before_relaxation": {"source": "a calculated one from the Alexandria database", "space_group": "C2/m", "cell": {"a": 13.056, "b": 3.771, "c": 11.941, "beta": 113.47}, "sites": [["Ag", "4i", 0.0045, 0, 0.2684], ["Ag", "4i", 0.2323, 0, 0.1239], ["Ag", "4i", 0.2981, 0, 0.4003], ["Br", "4i", 0.3813, 0, 0.8079], ["F", "4i", 0.1545, 0, 0.4633], ["F", "4i", 0.1713, 0, 0.9019], ["F", "4i", 0.4251, 0, 0.3225]]}}, "values": {"formation_energy_eV_per_atom": -1.019, "energy_above_hull_meV_per_atom": 22, "cohesive_energy_eV_per_atom": 2.82, "band_gap_eV": 0.0, "states_at_fermi_level_per_eV_per_atom": 0.54, "unenhanced_sommerfeld_coefficient_mJ_per_K2_per_mol_of_atoms": 1.27, "density_g_per_cm3": 6.0, "volume_Å3_per_atom": 18.22, "magnetic_order": "ferromagnetic", "kind_of_order_is_decided_in_this_method": false, "net_moment_μB_per_formula_unit": 0.62, "dimensions_of_bonding": 3, "is_polar": false, "nearest_neighbours_Å": {"Ag–F": 2.17, "Ag–Br": 2.69}, "neighbours": {"Ag1": "4 F (2 at 2.33 and 2 at 2.35 Å) and 2 Br at 2.73 Å [AgF₄Br₂ octahedron, angles 82 to 108°]", "Ag2": "4 F (2 at 2.31, 1 at 2.39 and 1 at 2.64 Å), 2 Br at 2.69 Å and 1 Ag at 2.97 Å", "Ag3": "4 F (1 at 2.17, 1 at 2.25 and 2 at 2.33 Å), 1 Ag at 2.97 Å and 2 Br at 3.21 Å [AgF₄Br₂ octahedron, angles 72 to 108°]", "Br": "6 Ag (2 at 2.69, 2 at 2.73 and 2 at 3.21 Å)", "F1 and F2": "4 Ag at 2.25 to 2.39 Å", "F3": "4 Ag (1 at 2.17, 2 at 2.33 and 1 at 2.64 Å)"}, "lowest_mixture_of_other_formulas": [{"formula": "Ag3Br2F2", "space_group": "C2/m", "share_of_atoms": 0.5, "formation_energy_eV_per_atom": -0.841, "structure_is_from": "OQMD"}, {"formula": "Ag3F4", "space_group": "I-42d", "share_of_atoms": 0.5, "formation_energy_eV_per_atom": -1.241, "structure_is_by_analogy": true}], "energy_above_that_mixture_meV_per_atom": 22}, "notes_on_the_results": {"notes": ["DFT reaches this structure both by itself and after a learned potential has taken the relaxation's first steps. No distortion of lower symmetry was looked for, except any that an order of spins or orbitals brings, so the crystal may be unstable against one.", "Through its 2 Br and 4 F, Ag1 shares a face with 1 Ag, edges with 5 Ag, and corners with 9 Ag (Ag–F/Br–Ag 118 to 177°). Through its 2 Br and 4 F, Ag2 shares a face with 1 Ag, edges with 7 Ag, and corners with 5 Ag (Ag–F/Br–Ag 109 to 177°). Through its 2 Br and 4 F, Ag3 shares faces with 2 Ag, edges with 4 Ag, and corners with 8 Ag (Ag–F/Br–Ag 109 to 126°).", "The magnetic order is undecided, since the lowest states are too close to rank with confidence."]}, "run_times": {"relaxation_and_ground_state": ["The learned potential PET-MAD, first guess at the structure, which DFT may not use (14 atoms): 11 s on 4 vCPUs (Intel Xeon).", "r²SCAN single point, 3 runs (14 atoms): from 17 s (36 k-points, spin-polarised) to 21 s (48 k-points, spin-polarised) on 4 vCPUs (Intel Xeon), summing to 58 s.", "r²SCAN single point, 17 runs: from 9 s (14 atoms, 108 k-points, spin-polarised, light settings) to 78 s (28 atoms, 256 k-points, spin-polarised) on 16 vCPUs, summing to 7.0 min.", "r²SCAN relaxation, 6 runs: from 17 s (14 atoms, 80 k-points, spin-polarised, 5 steps) to 1.8 min (14 atoms, 512 k-points, spin-polarised, 9 steps) on 16 vCPUs, summing to 6.6 min.", "r²SCAN single point with band energies, 2 runs (14 atoms, 512 k-points, spin-polarised): 48 s (bands at 40 k-points) and 2.5 min (bands at 262 k-points) on 16 vCPUs (Intel Xeon).", "Together these used 4.6 vCPU-hours."]}}